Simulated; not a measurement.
{"formula": "Y2CoRuAl", "space_group": "Imm2", "property": "magnetic moments under pressure", "method": {"name": "r²SCAN, from cells of slightly less and more volume with the shape and atoms relaxed, at 0 K", "program": "dft", "known_error": "In our tests of r²SCAN on three strongly magnetic metals, the net moment's fall with pressure was within 12% of the measured one in two of them, but three times too small in YFe₂, and in 29 crystals whose d ln m/d ln V was 1 or more, another meta-GGA found no magnetic order in half, and typically differed by a factor of two in the rest."}, "notes": ["The remaining notes are on the crystal's structure and ground state.", "r²SCAN puts the magnetic metals Cr, Fe and Co too low in energy beside many of their compounds, so one that has been made can seem unstable, most of all where that element is among its competing phases.", "r²SCAN can give a metal moments that are too large, or that the real one lacks, and can choose the wrong order."], "caution": "The crystal's structure or ground state is in some doubt; see the notes after the results.", "values": {"log_moment_slope_with_log_volume": 3.76, "hydrostatic_bulk_modulus_GPa": 93.2}, "structure": {"cell": {"a": 4.098, "b": 8.599, "c": 5.537}, "sites": [["Y", "4d", 0, 0.2941, 0], ["Co", "2a", 0, 0, 0.2662], ["Ru", "2a", 0, 0, 0.7008], ["Al", "2b", 0, 0.5, 0.4949]], "relaxed_in": "r²SCAN", "starting_structure": "a calculated one from the Open Quantum Materials Database"}, "ground_state": {"method": "r²SCAN", "program": "dft", "energy_above_hull_meV_per_atom": 37, "magnetic_order": "antiferromagnetic"}, "notes_on_the_results": {"notes": ["With 2% less and more volume (steps of 0.02 in ln V), and the shape and atoms relaxed, in the same magnetic order, the pressure changes by +1.95 and −1.77 GPa, which is a bulk modulus of 93.2 GPa. Each 1% of volume changes a by 0.24%, b by 0.47% and c by 0.29%.", "The integral of the spin density's size, which is 0.47 μB per atom, changes by −7.38% when squeezed and by +7.67% when stretched, so d ln m/d ln V is 3.76.", "The remaining notes are on the crystal's structure and ground state.", "In its magnetic order, a distortion shifts atoms by up to 0.01 Å, which is averaged out in the structure that is given."]}, "run_times": {"this_property": ["r²SCAN relaxation in a fixed cell, 9 runs (10 atoms, 432 k-points, spin-polarised): from 32 s (1 step) to 76 s (3 steps) on 16 vCPUs (AMD EPYC), summing to 7.7 min."]}}